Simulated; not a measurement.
{"material": "amorphous Al₄₅Si₃₀Y₂₅ oxynitride with 12% N", "nominal_atomic_percent": {"Al": 17.6, "N": 7.31, "O": 53.58, "Si": 11.73, "Y": 9.78}, "how_its_cells_were_made": "The learned potential PET-MAD-S 1.6 cooled 6 melts of about 100 atoms (starting temperature 3700 to 4500 K) at 81 to 99 K/ps, with its pressure corrected to DFT's, to 45% of their starting temperature, and then to 300 K in a few ps. VASP, in r²SCAN+rVV10 without spin, then relaxed each glass's atoms and volume at 0 K. Springs kept the hot anions from pairing. So fast a quench leaves more disorder than a real glass has, and the composition may really crystallise or unmix.", "cell": "Number 2 of 6. One cell's values scatter about the glass's.", "atoms_in_the_cell": {"Al": 18, "N": 7, "O": 54, "Si": 12, "Y": 9}, "structure": {"method": "A learned potential's quench, last relaxed in r²SCAN+rVV10 by our DFT code.", "cubic_cell_side_angstrom": 10.734, "positions_angstrom": {"Al": [[0.58, 0.83, 2.27], [8.17, 3.49, 0.41], [9.95, 4.91, 8.54], [6.07, 0.01, 3.91], [6.32, 9.29, 6.45], [1.95, 2.72, 4.93], [10.39, 0.27, 5.53], [10.45, 2.31, 10.11], [5.19, 3.54, 4.13], [7.59, 2.01, 5.33], [3.01, 0.5, 3.61], [7.72, 3.3, 3.1], [1.61, 9.16, 7.15], [3.99, 0.56, 6.33], [5.38, 1.9, 2.12], [7.05, 6.11, 2.96], [1.56, 7.07, 9.19], [8.02, 0.82, 1.08]], "N": [[6.33, 2.01, 3.94], [2.08, 10.5, 2.03], [1.22, 8.83, 8.89], [9.06, 8.74, 3.6], [4.65, 0.19, 2.59], [8.67, 0.59, 4.97], [3.39, 5.82, 2.25]], "O": [[5.02, 4.52, 5.6], [2.2, 4.49, 4.48], [7.36, 4.81, 10.36], [5.64, 0.09, 5.78], [10.28, 3.79, 7.29], [6.39, 4.53, 3.16], [6.04, 6.32, 8.36], [9.57, 0.39, 1.99], [10.09, 4.09, 10.12], [8.82, 1.91, 10.57], [8.0, 8.42, 6.38], [3.31, 1.58, 5.05], [5.38, 3.5, 8.89], [7.09, 2.32, 1.51], [8.98, 3.86, 1.96], [2.81, 10.44, 7.37], [1.6, 1.95, 3.31], [4.01, 7.14, 4.4], [7.33, 10.25, 0.05], [3.49, 8.44, 2.21], [8.35, 5.44, 8.05], [8.06, 7.39, 9.82], [4.54, 1.63, 7.55], [6.52, 9.01, 4.54], [6.74, 1.27, 8.97], [2.24, 7.83, 6.09], [0.05, 9.63, 6.5], [2.09, 3.42, 6.78], [8.82, 10.3, 8.66], [0.75, 1.62, 0.6], [1.25, 4.32, 1.96], [0.51, 1.77, 8.6], [0.57, 1.77, 5.89], [3.01, 6.49, 8.32], [3.3, 9.81, 4.78], [3.61, 4.42, 10.7], [3.83, 9.88, 10.65], [0.06, 6.4, 8.55], [6.31, 9.51, 8.29], [0.86, 6.47, 3.21], [4.43, 6.96, 0.05], [1.78, 6.35, 0.08], [6.96, 2.73, 6.86], [5.86, 7.27, 2.45], [0.13, 10.58, 3.86], [4.76, 2.2, 0.48], [4.13, 3.01, 2.85], [7.43, 10.58, 2.64], [8.27, 3.59, 4.81], [8.34, 6.39, 1.88], [4.77, 8.33, 6.56], [10.33, 8.01, 1.08], [2.86, 2.3, 9.68], [7.6, 6.57, 4.61]], "Si": [[7.94, 8.18, 4.73], [3.31, 5.93, 0.51], [7.35, 6.01, 9.27], [4.29, 7.16, 2.76], [7.32, 10.5, 9.15], [5.91, 2.23, 8.0], [4.24, 3.09, 9.97], [3.62, 8.36, 5.41], [8.95, 10.47, 3.5], [0.7, 2.69, 7.26], [3.63, 9.94, 1.53], [1.96, 5.29, 3.05]], "Y": [[10.33, 5.69, 1.27], [2.55, 2.75, 1.31], [4.67, 7.94, 8.94], [3.17, 5.39, 6.46], [7.17, 4.97, 6.2], [8.22, 8.38, 1.2], [2.18, 0.15, 9.53], [9.62, 8.43, 8.16], [0.68, 8.58, 2.8]]}}, "density": {"method": "The volume that VASP's r²SCAN+rVV10 gave after the learned potential's quench.", "known_error": "It was 4% from the measured density (root mean square) in 45 oxide glasses and dense films.", "g_per_cm3": 3.47}, "thermal_conductivity": {"method": "Calculated by the harmonic theory of Allen and Feldman, in r²SCAN+rVV10 without spin, by our plane-wave PAW DFT code. That relaxed the cell's atoms again at its volume, to 0.003 eV/Å, and found its force constants by perturbation theory, at 500 eV and Γ. They were interpolated to 4×4×4 wavevectors, with the long-ranged forces of the Born charges. A mode's diffusivity sums its couplings to the others by the heat flux, and we gave that sum's delta function a Gaussian's standard deviation of 1.4 meV, which is four spacings of the lower half of the modes. The modes have Bose–Einstein statistics, and the structure is frozen at every temperature. Anharmonicity, the long free paths of sound waves, any electrons' heat and a film's interfaces are left out.", "known_error": "It usually reads low, and it failed its check on films. For about 55 bulk oxide glasses at room temperature, it gave a median 0.8 of the measured value, and 0.65 to 1.1 for eight in ten. About a quarter of those were measured as diffusivities, which we multiplied by our own heat capacities. For 19 oxide and nitride films the median was 0.8 too, but that range was 0.5 to 1.6, and it predicted the changes between one laboratory's films no better than assuming none. In–Zn and In–Ga–Zn oxides read 0.45 to 0.75, and no oxide of Hf or Zr could be checked. Other temperatures are nearly unchecked, and the cold values can be much lower still, as Si₃N₄'s was at 100 K.", "at_300_k_w_per_m_k": 0.953, "along_x_y_and_z_at_300_k_w_per_m_k": [0.859, 0.964, 1.04], "by_temperature_w_per_m_k": {"100 K": 0.427, "150 K": 0.623, "200 K": 0.768, "250 K": 0.875, "300 K": 0.953, "400 K": 1.06, "500 K": 1.12, "600 K": 1.15}}, "dielectric_response": {"method": "Perturbation theory in r²SCAN+rVV10 by our DFT code, on a shifted 2×2×2 mesh, with the ions' part from the harmonic modes at Γ. One soft mode can dominate that part in a cell.", "known_error": "These weren't themselves checked against measurements. In 356 oxide cells both constants were a median 2% above those of a method in VASP, whose static constant erred by about 25% against measured oxides. That one was 1.6 to 1.8 times too high for five of nine films with much La or Zr, and only 0.4 to 0.6 of the four highest measured constants, those of Nb₂O₅, SrTa₂O₆, LaLuO₃ and a bismuth borate.", "electronic_dielectric_constant": 3.06, "static_dielectric_constant": 9.88, "mean_born_charges_e": {"Al": 2.7, "N": -2.24, "O": -1.93, "Si": 3.19, "Y": 3.64}}, "run_times": ["r²SCAN+rVV10 relaxation, perturbation theory with a field and Allen–Feldman sums in our DFT code (100 atoms): 389 s on 16 vCPUs (AMD EPYC)."]}